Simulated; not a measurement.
{"formula": "C9H8Cl3NO2", "space_group": "P-1", "property": "band gap under pressure", "method": {"name": "r²SCAN+rVV10, from cells of slightly less and more volume with the shape and atoms relaxed, at 0 K", "program": "dft", "known_error": "In our tests of r²SCAN on nine mostly stiff crystals without moments, the gap's dE/d ln V was on average 1.0 eV from the measured one and its dE/dP 7 meV per GPa, though a soft crystal's error per GPa can be many times that."}, "notes": ["Its molecules, chains or layers are only weakly bound to one another, so the modulus, and any slope per GPa, is rough.", "The remaining notes are on the crystal's structure and ground state.", "In a crystal of molecules, the gap in r²SCAN+rVV10 was typically 35 to 45% narrower than by G₀W₀ in our tests."], "values": {"gap_slope_with_pressure_meV_per_GPa": -87.4, "gap_slope_with_log_volume_eV": 1.1, "least_direct_gap_slope_with_log_volume_eV": 1.08, "hydrostatic_bulk_modulus_GPa": 12.5}, "structure": {"cell": {"a": 7.25, "b": 7.055, "c": 10.775, "alpha": 98.33, "beta": 104.84, "gamma": 101.5}, "sites": [["C", "2i", -0.0033, 0.2467, 0.2935], ["C", "2i", 0.0599, 0.7729, 0.978], ["C", "2i", 0.1269, 0.3001, 0.1113], ["C", "2i", 0.1549, 0.3108, 0.2448], ["C", "2i", 0.1908, 0.8249, 0.799], ["C", "2i", 0.1833, 0.3224, 0.6586], ["C", "2i", 0.2192, 0.834, 0.9315], ["C", "2i", 0.2083, 0.3179, 0.5217], ["C", "2i", 0.3367, 0.1763, 0.504], ["H", "2i", 0.091, 0.8244, 0.5501], ["H", "2i", 0.0905, 0.4214, 0.6751], ["H", "2i", 0.1127, 0.1752, 0.6672], ["H", "2i", 0.2873, 0.4649, 0.5169], ["H", "2i", 0.3024, 0.3713, 0.3106], ["H", "2i", 0.3253, 0.3746, 0.7338], ["H", "2i", 0.3652, 0.8877, 1.0001], ["H", "2i", 0.3966, 0.8459, 0.4474], ["O", "2i", 0.2675, 0.0006, 0.4511], ["O", "2i", 0.4749, 0.7422, 0.4438], ["N", "2i", 0.0186, 0.2598, 0.425], ["Cl", "2i", 0.0995, 0.7909, 0.1442], ["Cl", "2i", 0.3282, 0.3791, 0.0576], ["Cl", "2i", 0.3945, 0.9019, 0.7454]], "relaxed_in": "r²SCAN+rVV10", "starting_structure": "a measured one from the Crystallography Open Database"}, "ground_state": {"method": "r²SCAN+rVV10", "program": "dft", "energy_above_hull_meV_per_atom": 244, "band_gap_eV": 3.16, "magnetic_order": "none"}, "notes_on_the_results": {"notes": ["With 2% less and more volume (steps of 0.02 in ln V), and the shape and atoms relaxed, the pressure changes by +0.27 and −0.23 GPa, which is a bulk modulus of 12.5 GPa. Each 1% of volume changes a by 0.15%, b by 0.50% and c by 0.30%, and the angles too.", "The r²SCAN+rVV10 gap changes by −23 meV when squeezed and by +21 meV when stretched, so dE/d ln V is 1.10 eV and dE/dP is −87.4 meV per GPa.", "The least direct gap changes by −23 meV when squeezed and by +21 meV when stretched, so its dE/d ln V is 1.08 eV and its dE/dP is −86.4 meV per GPa.", "The remaining notes are on the crystal's structure and ground state.", "Its volume ends 7% smaller than in the measured structure from which it began. The calculation leaves out thermal and zero-point expansion."]}, "run_times": {"this_property": ["r²SCAN+rVV10 relaxation in a fixed cell, 11 runs (46 atoms, 80 k-points): from 27 s (1 step) to 3.8 min (10 steps) on 16 vCPUs (Intel Xeon), summing to 16 min.", "r²SCAN+rVV10 single point with band energies, 3 runs (46 atoms, 24 k-points, bands at 55 k-points): 20 to 29 s each on 16 vCPUs (Intel Xeon), summing to 70 s.", "Together these used 4.5 vCPU-hours."]}}